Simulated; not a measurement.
{"title": "SiH₂Cl* → SiHCl* + H*, at the two atoms of one dimer (Si–SiH₂Cl and Si–Cl) on Si(001)-2×1, with one Ge atom just under the site", "sort": "decomposition of an adsorbed fragment", "process": "epitaxy on Si from the vapour, or its doping, pretreatment or contamination", "equation": "SiH₂Cl* → SiHCl* + H*", "surface": "Si(001)-2×1, with one Ge atom just under the site: rows of dimers, eight to a cell. It is clean but for the reacting site. The site is the two atoms of one dimer (Si and Si), of which the first bears SiH₂Cl and the second Cl. In the equation, * marks a group on the surface.", "series": [{"series": "decomposition of an adsorbed fragment, as a guest atom changes (reaction: SiH₂Cl* → SiHCl* + H*; crystal: Si; face: (001)-2×1; cover of the other sites: none; other atom's group: Cl; at the two atoms of one dimer (Si–SiH₂Cl and Si–Cl))", "what_changes": "a guest atom", "here": "with one Ge atom just under the site"}, {"series": "decomposition of an adsorbed fragment, as the reaction changes (crystal: Si; face: (001)-2×1; cover of the other sites: none; other atom's group: Cl; a guest atom: with one Ge atom just under the site; at the two atoms of one dimer (Si–SiH₂Cl and Si–Cl))", "what_changes": "the reaction", "here": "SiH₂Cl* → SiHCl* + H*"}], "method": {"slab": "The slab has 7 atomic layers, and was built at the bulk's r²SCAN+rVV10 lattice constants. Its lowest two layers are held, as is the underside's ending of H. The top's reconstruction and cover were chosen, and weren't tested against others. For this record DFT relaxed all but the 64 held atoms of the slab's 149 (GeSi₁₁₂H₃₄Cl₂), in a periodic cell of 15.37 by 15.37 Å at 90° (2.36 nm²) that is 25 Å high.", "dft": "Plane-wave PAW DFT in our DFT code, with a cutoff of 510 eV (around which the plane waves fade out), the single k-point (0.25, 0.25), Gaussian smearing of 0.02 eV and a dipole correction. Structures were converged on r²SCAN+rVV10's own forces, to 0.03 eV/Å unless a doubt says otherwise, by our optimiser, in which a learned potential only chooses the next point. Each energy is then a single point with a search for lower electronic states, magnetic ones included. The values in HSE06-D3(BJ), rev-vdW-DF2 and RPBE are such single points on r²SCAN+rVV10's structures, and not those methods' own minima or saddles. RPBE has no dispersion term, so can put a state that dispersion binds, as it does a large adsorbed molecule, far too high.", "search": "Paths were searched with the potential PET-MAD (PET-MAD-S 1.6, learned from r²SCAN without spin), with D3(BJ) added. From 13 choices of reacting atoms it relaxed 107 poses with the bonds half made, tried to climb from 16 of them to saddles, and drove the bonds from 10 other starts, and found 7 paths, repeats included. The choices were of these sorts: the group's H moves to a surface Si atom that is two bonds from its site, and its Si atom bonds to a surface Si atom that is bonded to its site; the group's H moves to a surface Si atom that is two bonds from its site, and its Si atom bonds to a surface Si atom that is two bonds from its site; the group's H moves to a surface Si atom that is two bonds from its site, and its Si atom bonds to a surface Si atom that is three or more bonds from its site; the group's H moves to a surface Si atom that is three or more bonds from its site, and its Si atom bonds to a surface Si atom that is bonded to its site; the group's H moves to a surface Si atom that is three or more bonds from its site, and its Si atom bonds to a surface Si atom that is two bonds from its site; the group's H moves to a surface Si atom that is three or more bonds from its site, and its Si atom bonds to a surface Si atom that is three or more bonds from its site. 4 of the lowest paths were then tried in DFT. The record gives one that runs downhill from the gas if there is one, and otherwise the lowest, preferring those without side reactions. Each saddle has a negative curvature in DFT, and was followed down on both sides. A lower path, or another reaction altogether, may exist.", "zero_point_terms": "They are harmonic, from the vibrations of 13 atoms at and around the reacting bonds, with all the others held. Each is for r²SCAN+rVV10's own states, and needn't suit a method whose value is between others.", "warnings": "The optimiser's points go through the program's interface for dynamics, which can warn of a trajectory's energy whenever the search jumps to an unrelated structure. A real change of electronic state at a given structure shows against its single point, and is then listed as a doubt."}, "known_errors": ["This sort of step missed our check against measurements. Against a barrier that we estimated from the measured lifetime of SiH₃ on Si(001) and an assumed prefactor, with zero-point terms added and the lowest of our mechanisms, r²SCAN+rVV10 was 0.34 eV too low (36% of its size). On the same structures the error was 0.34 eV (37%) in HSE06-D3(BJ), 0.53 eV (56%) in rev-vdW-DF2, 0.40 eV (43%) in RPBE.", "In 94 random steps of this kind, a second search with two to four times the tries found a path more than 0.1 eV lower, or one with no barrier, in 6, where barriers averaged 1.0 eV. Six slower ones hadn't ended, and neither search can find a mechanism that wasn't among its routes.", "On our structures, mostly of non-metals, VASP's single points repeated 133 of r²SCAN+rVV10's barriers to 0.008 eV on average (1% of their mean size), and 159 reaction energies to 0.012 eV (1%). A finer k-mesh moved such values by under 0.01 eV on average (under 1%), and by 0.17 eV at most.", "Energies are electronic ones, extrapolated to no smearing, with no zero-point, thermal or entropy terms and no spin–orbit coupling. They hold for this slab and coverage, and the slab's size wasn't varied for this case."], "doubts": ["Some of these results are doubtful; see the notes after them."], "reacting_bonds": {"site_and_mechanism": "the group's H moves to a surface Si atom that is three or more bonds from its site, and its Si atom bonds to a surface Si atom that is two bonds from its site", "bonds_to_form": ["H149–Si10", "Si146–Si7"], "bonds_to_break": ["Si146–H149"]}, "outcome": "Two saddles were found on the path.", "values": [{"quantity": "barrier", "definition": "The energy of saddle 1 less that of the surface before the step. It's the path's largest rise from a minimum to a later saddle. The path itself starts 0.17 eV above the latter, and no barrier between those two was calculated.", "eV": {"r²SCAN+rVV10": 0.91, "HSE06-D3(BJ)": 1.03, "rev-vdW-DF2": 1.02, "RPBE": 1.07}, "agreement": "The slab's 3 methods with dispersion span 0.12 eV, or 13% of r²SCAN+rVV10's value.", "zero_point_term_to_add_eV": {"r²SCAN+rVV10": -0.11}}, {"quantity": "reverse barrier", "definition": "The energy of saddle 1 less that of the path's end. It's the largest such rise on the way back from the path's end.", "eV": {"r²SCAN+rVV10": 1.55, "HSE06-D3(BJ)": 1.51, "rev-vdW-DF2": 1.3, "RPBE": 1.39}, "agreement": "The slab's 3 methods with dispersion span 0.25 eV, or 16% of r²SCAN+rVV10's value.", "zero_point_term_to_add_eV": {"r²SCAN+rVV10": -0.11}}, {"quantity": "reaction energy", "definition": "The energy of the path's end less that of the surface before the step. It's negative where the step releases energy. The product is the minimum in which this path ends, and may not be the lowest.", "eV": {"r²SCAN+rVV10": -0.64, "HSE06-D3(BJ)": -0.48, "rev-vdW-DF2": -0.28, "RPBE": -0.32}, "agreement": "The slab's 3 methods with dispersion agree on the sign, and span 0.36 eV, or 56% of r²SCAN+rVV10's value. RPBE, without dispersion, has the same sign as r²SCAN+rVV10.", "zero_point_term_to_add_eV": {"r²SCAN+rVV10": 0.01}}, {"quantity": "reaction energy to the lowest product found", "definition": "The same equation's energy, to the lowest product of a separate search over sites and conformers, which was built by rule and relaxed by DFT. No path to that product was calculated. This case's series take this value. Its route or site, before it relaxed: the group's Si atom bridges to a Si atom of the next dimer along the row, and what it loses takes that dimer's other atom. In it Si15 is bonded to Si27, Si16, Si146 and Si31; Si16 is bonded to H148, Si28, Si32 and Si15; Si146 is bonded to H149, Cl147, Si11 and Si15; H148 is bonded to Si16.", "eV": {"r²SCAN+rVV10": -0.95, "HSE06-D3(BJ)": -0.87, "rev-vdW-DF2": -0.82, "RPBE": -0.86}, "agreement": "The slab's 3 methods with dispersion agree on the sign, and span 0.13 eV, or 14% of r²SCAN+rVV10's value. RPBE, without dispersion, has the same sign as r²SCAN+rVV10."}], "rate_constants": {"about": "log₁₀ of rates in s⁻¹ over one saddle at one site, by harmonic transition-state theory. Each takes its method's energies, and r²SCAN+rVV10's quantum vibrations of the atoms that the zero-point terms cover, with those under 50 cm⁻¹ raised to that. The spread is that of the methods with dispersion. It isn't the whole error, since tunnelling, other paths, anharmonic motion and the other atoms' entropy are left out. None is given where a barrier is too low for the theory, or from a molecule that the method binds by under 3kT. They haven't been checked against measurements, and aren't rates of growth or etching.", "tables": [{"of": "From the surface before the step over saddle 1.", "rates": [{"celsius": 400, "log10_per_second": {"r²SCAN+rVV10": 6.6, "HSE06-D3(BJ)": 5.6, "rev-vdW-DF2": 5.7, "RPBE": 5.4}, "spread_in_decades": 1.0}, {"celsius": 600, "log10_per_second": {"r²SCAN+rVV10": 8.0, "HSE06-D3(BJ)": 7.3, "rev-vdW-DF2": 7.4, "RPBE": 7.1}, "spread_in_decades": 0.7}, {"celsius": 800, "log10_per_second": {"r²SCAN+rVV10": 8.9, "HSE06-D3(BJ)": 8.4, "rev-vdW-DF2": 8.4, "RPBE": 8.2}, "spread_in_decades": 0.5}, {"celsius": 1000, "log10_per_second": {"r²SCAN+rVV10": 9.6, "HSE06-D3(BJ)": 9.1, "rev-vdW-DF2": 9.1, "RPBE": 8.9}, "spread_in_decades": 0.5}]}, {"of": "Backwards from the path's end over saddle 1.", "rates": [{"celsius": 400, "log10_per_second": {"r²SCAN+rVV10": 2.8, "HSE06-D3(BJ)": 3.1, "rev-vdW-DF2": 4.7, "RPBE": 4.0}, "spread_in_decades": 1.9}, {"celsius": 600, "log10_per_second": {"r²SCAN+rVV10": 5.4, "HSE06-D3(BJ)": 5.6, "rev-vdW-DF2": 6.8, "RPBE": 6.3}, "spread_in_decades": 1.4}, {"celsius": 800, "log10_per_second": {"r²SCAN+rVV10": 7.0, "HSE06-D3(BJ)": 7.2, "rev-vdW-DF2": 8.2, "RPBE": 7.8}, "spread_in_decades": 1.2}, {"celsius": 1000, "log10_per_second": {"r²SCAN+rVV10": 8.1, "HSE06-D3(BJ)": 8.3, "rev-vdW-DF2": 9.1, "RPBE": 8.8}, "spread_in_decades": 1.0}]}]}, "notes": ["The search met a form of the surface 0.06 eV below the one that it began from, and energies count from the lower. A state that doesn't share that form may be too high by about as much.", "Where two minima follow each other on the path, the saddle between them wasn't located. They can differ in conformation or in bonding.", "HSE06-D3(BJ)'s values are less sure, since the program warned of the surface before the step, saddle 1, saddle 2 and the path's end (dispersion reference change, gap may close)."], "states": {"about": "All of these are r²SCAN+rVV10's, unless a key names another method. An atom's number is its place in the cell, and a bonded neighbour is any atom within about 1.3 times the sum of the covalent radii, which at a saddle can be a mere contact. Energies count from the surface before the step, with any arriving gas far away. An imaginary wavenumber is from DFT's curvature along a direction that the optimiser's model gave, so its size is a lower limit. Stiff vibrations are the harmonic ones above 1300 cm⁻¹, of the atoms around the reacting bonds alone. Bader's charges are left out where their basins were doubtful, and on a slab with covalent bonds between like atoms, where their signs can mislead. Löwdin's are on another scale, and are too positive by the electrons that their orbitals miss, as their mean shows. Atoms' moments are Hirshfeld's. A slab's gap and edges are those of the whole thin slab at its k-points, surface states and underside included, so they aren't the material's own. Those points omit Γ, so they can overstate even the slab's gap, and serve only to compare states. The dipole is the whole cell's, and is positive where its positive end is on top.", "in_order": [{"state": "the surface before the step", "is": "a minimum", "energy_eV": 0.0, "lengths_Å": {"H149–Si10": 6.25, "Si146–Si7": 4.86, "Si146–H149": 1.48}, "stiff_vibrations_per_cm": [2216, 2231], "bonded_neighbours_Å": {"Si7": "Si8 2.32, Si19 2.32, Ge23 2.37", "Si10": "Si22 2.33, Si26 2.33, Si9 2.34", "Si146": "H148 1.48, H149 1.48, Cl147 2.08, Si11 2.33", "H149": "Si146 1.48"}, "loewdin_charges_e": {"Si7": 0.26, "Si10": 0.25, "Si146": 0.65, "H149": -0.06, "mean of all atoms": 0.04}, "gap_eV": {"r²SCAN+rVV10": 0.66, "HSE06-D3(BJ)": 1.04}, "band_edges_from_the_vacuum_eV": {"r²SCAN+rVV10": {"highest_filled": -5.38, "lowest_empty": -4.72}, "HSE06-D3(BJ)": {"highest_filled": -5.55, "lowest_empty": -4.51}}, "dipole_e_Å": -0.34}, {"state": "the path's start", "is": "a minimum", "energy_eV": 0.17, "lengths_Å": {"H149–Si10": 3.74, "Si146–Si7": 4.63, "Si146–H149": 1.49}}, {"state": "saddle 1", "is": "a saddle", "energy_eV": 0.91, "lengths_Å": {"H149–Si10": 1.66, "Si146–Si7": 4.82, "Si146–H149": 1.97}, "angles_deg": {"Si146–H149–Si10": 153, "H149–Si146–Si7": 113}, "imaginary_wavenumber_per_cm": 845, "stiff_vibrations_per_cm": [2174], "bonded_neighbours_Å": {"Si7": "Si19 2.33, Si8 2.33, Ge23 2.37", "Si10": "H149 1.66, Si22 2.34, Si26 2.34, Si9 2.44", "Si146": "H148 1.49, Cl147 2.07, Si11 2.36", "H149": "Si10 1.66"}, "loewdin_charges_e": {"Si7": 0.27, "Si10": 0.14, "Si146": 0.55, "H149": -0.08, "mean of all atoms": 0.04}, "moments_muB": {"cell": 2.0, "Si9": 0.61, "Si146": 0.33, "Si10": 0.25}, "gap_eV": {"r²SCAN+rVV10": 0.6, "HSE06-D3(BJ)": 0.93}, "dipole_e_Å": -0.33}, {"state": "intermediate 1", "is": "a minimum", "energy_eV": 0.52, "lengths_Å": {"H149–Si10": 1.49, "Si146–Si7": 4.61, "Si146–H149": 3.87}}, {"state": "intermediate 2", "is": "a minimum", "energy_eV": 0.76, "lengths_Å": {"H149–Si10": 1.49, "Si146–Si7": 3.49, "Si146–H149": 3.92}, "other_bonds_since_the_reactants": "Ge23–Si146 formed"}, {"state": "saddle 2", "is": "a saddle", "energy_eV": 0.76, "lengths_Å": {"H149–Si10": 1.49, "Si146–Si7": 3.31, "Si146–H149": 4.04}, "angles_deg": {"Si146–H149–Si10": 104, "H149–Si146–Si7": 133}, "imaginary_wavenumber_per_cm": 79, "stiff_vibrations_per_cm": [2154, 2207], "bonded_neighbours_Å": {"Si7": "Si19 2.30, Si8 2.34, Ge23 2.41", "Si10": "H149 1.49, Si26 2.36, Si22 2.36, Si9 2.40", "Si146": "H148 1.48, Cl147 2.04, Si11 2.25, Ge23 2.55", "H149": "Si10 1.49"}, "loewdin_charges_e": {"Si7": 0.21, "Si10": 0.15, "Si146": 0.61, "H149": -0.04, "mean of all atoms": 0.04}, "moments_muB": {"cell": 0.0, "Si9": 0.57, "Si4": -0.16, "Si7": -0.14, "Si15": -0.12}, "gap_eV": {"r²SCAN+rVV10": 0.21, "HSE06-D3(BJ)": 0.35}, "dipole_e_Å": -0.29, "other_bonds_since_the_reactants": "Ge23–Si146 formed"}, {"state": "the path's end", "is": "a minimum", "energy_eV": -0.64, "lengths_Å": {"H149–Si10": 1.49, "Si146–Si7": 2.4, "Si146–H149": 4.37}, "stiff_vibrations_per_cm": [2146, 2162], "bonded_neighbours_Å": {"Si7": "Si8 2.38, Si146 2.40, Si19 2.42, Ge23 2.40", "Si10": "H149 1.49, Si26 2.36, Si22 2.36, Si9 2.40", "Si146": "H148 1.49, Cl147 2.06, Si11 2.40, Si7 2.40", "H149": "Si10 1.49"}, "loewdin_charges_e": {"Si7": 0.03, "Si10": 0.16, "Si146": 0.53, "H149": -0.04, "mean of all atoms": 0.04}, "moments_muB": {"cell": 0.0, "Si8": -0.58, "Si9": 0.58}, "gap_eV": {"r²SCAN+rVV10": 0.74, "HSE06-D3(BJ)": 1.09}, "dipole_e_Å": -0.43}]}, "structures": {"about": "Positions in Å of the reacting groups and the atoms that hold them, with the vacuum along +z. The slab is periodic in its plane, so two bonded atoms may be printed a cell apart. The minima and saddles are r²SCAN+rVV10's.", "the path's start": "Si7 8.75 3.80 14.60; Si8 10.98 3.86 15.27; Si9 0.83 7.69 14.89; Si10 3.14 7.69 14.81; Si11 8.47 7.71 15.00; Si19 7.80 1.81 13.84; Si22 3.72 5.66 13.81; Ge23 7.78 5.79 13.75; Si26 3.73 9.72 13.81; Si146 7.57 7.49 17.13; Cl147 7.92 5.54 17.74; H148 8.17 8.39 18.14; H149 6.09 7.68 17.09", "saddle 1": "Si7 8.73 3.79 14.57; Si8 10.95 3.86 15.27; Si9 0.94 7.69 15.01; Si10 3.38 7.69 14.91; Si11 8.30 7.72 15.03; Si19 7.80 1.80 13.82; Si22 3.75 5.68 13.76; Ge23 7.77 5.79 13.71; Si26 3.75 9.69 13.75; Si146 6.50 7.58 16.55; Cl147 6.39 5.69 17.36; H148 6.48 8.55 17.68; H149 4.61 7.72 16.02", "saddle 2": "Si7 8.79 3.73 14.50; Si8 10.99 3.85 15.28; Si9 0.80 7.69 14.95; Si10 3.20 7.69 14.97; Si11 8.57 7.81 14.93; Si19 7.78 1.78 13.82; Si22 3.71 5.70 13.81; Ge23 7.78 5.75 13.66; Si26 3.72 9.67 13.80; Si146 7.46 6.27 16.14; Cl147 8.20 5.27 17.75; H148 5.98 6.26 16.19; H149 3.69 7.69 16.38", "the path's end": "Si7 8.39 4.01 15.01; Si8 10.77 3.91 14.92; Si9 0.81 7.69 14.95; Si10 3.21 7.69 14.98; Si11 8.45 7.49 15.01; Si19 7.78 1.93 13.93; Si22 3.74 5.71 13.80; Ge23 7.84 5.76 13.47; Si26 3.72 9.67 13.80; Si146 7.63 5.76 16.46; Cl147 8.00 5.76 18.49; H148 6.15 5.79 16.27; H149 3.71 7.68 16.39"}, "notes_on_the_results": {"doubts": ["In at least one state a bare dimer is flat, with opposed spins, where the clean face's are buckled. ", "The program warned of the lowest product in HSE06-D3(BJ) (dispersion reference change).", "The total spin changes between the path's start and saddle 1. The crossing between the spin states wasn't calculated, and may lie higher or slow the step.", "The total spin changes between saddle 1 and intermediate 1. The crossing between the spin states wasn't calculated, and may lie higher or slow the step."]}, "run_times": ["relaxations with the learned potential PET-MAD and D3(BJ) (149 atoms): 120 s on 8 vCPUs (AMD EPYC).", "r²SCAN+rVV10 relaxation in our DFT code, with the learned potential PET-MAD choosing the steps, 21 runs (149 atoms): 69 to 1,336 s each on 16 vCPUs (AMD EPYC, Intel Xeon).", "r²SCAN+rVV10 single point in our DFT code, with a search for lower electronic states, 38 runs (149 atoms): 132 to 818 s each on 16 vCPUs (AMD EPYC, AMD EPYC 9755, Intel Xeon).", "search for the step's paths with the learned potential PET-MAD and D3(BJ) (149 atoms): 3,355 s on 16 vCPUs (AMD EPYC).", "r²SCAN+rVV10 search for saddles and their ends in our DFT code, with the learned potential PET-MAD choosing the steps, 4 runs (149 atoms): 4,445 to 21,577 s each on 16 vCPUs (AMD EPYC, Intel Xeon).", "rev-vdW-DF2 single point in our DFT code, with a search for lower electronic states, 2 runs (149 atoms): 61 to 66 s each on 16 vCPUs (AMD EPYC).", "RPBE single point in our DFT code, with a search for lower electronic states, 2 runs (149 atoms): 53 to 76 s each on 16 vCPUs (AMD EPYC).", "HSE06-D3(BJ) single point in our DFT code, with a search for lower electronic states, 2 runs (149 atoms): 22 to 24 s each on one H100.", "rev-vdW-DF2 single points on 3 structures in our DFT code, with a search for lower electronic states, 2 runs (149 atoms): 474 to 1,228 s each on 16 vCPUs (AMD EPYC, Intel Xeon).", "RPBE single points on 3 structures in our DFT code, with a search for lower electronic states, 2 runs (149 atoms): 437 to 535 s each on 16 vCPUs (AMD EPYC).", "HSE06-D3(BJ) single points on 3 structures in our DFT code, with a search for lower electronic states (149 atoms): 71 s on one H200.", "r²SCAN+rVV10 force constants by finite differences in our DFT code, 8 runs (149 atoms): 1,383 to 6,414 s each on 16 vCPUs (AMD EPYC, Intel Xeon).", "HSE06-D3(BJ) single points on 3 structures in our DFT code, with a search for lower electronic states (149 atoms): 91 s on one H100.", "search for the lowest product with the learned potential PET-MAD and D3(BJ) (149 atoms): 507 s on 16 vCPUs (Intel Xeon)."]}